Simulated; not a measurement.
{"formula": "FrAu3Se2", "space_group": "P-3m1", "property": "spin–orbit splittings at the band edges", "method": {"name": "r²SCAN with spin–orbit coupling", "program": "dft", "known_error": "In our tests on 11 semiconductors with no atom heavier than tellurium, r²SCAN's split-off energies were typically 5% under the measured ones (in Carrier and Wei, arXiv:cond-mat/0403409), while its gaps are usually too narrow, and its spin splittings have had only one test against measurement (Sakano et al., arXiv:1205.3005)."}, "notes": ["The bands, and so the gap, were made self-consistent with spin–orbit coupling, with no atom moved.", "The crystal has an inversion, which with time reversal keeps every level twofold, so no band's spins are split.", "The remaining notes are on the crystal's structure and ground state.", "Nearly all the compounds of Fr from which the hull is built are copies of like elements' compounds, so a missing competing phase is likelier than usual.", "The gap in r²SCAN+rVV10 is typically 20 to 30% too narrow, by our tests.", "With spin–orbit coupling a gap in r²SCAN+rVV10 is usually too narrow, so it needn't be nearer the real one than the gap without."], "structure": {"cell": {"a": 6.397, "c": 5.076}, "sites": [["Fr", "1a", 0, 0, 0], ["Au", "3f", 0.5, 0, 0.5], ["Se", "2d", "1/3", "2/3", 0.1839]], "relaxed_in": "r²SCAN+rVV10", "starting_structure": "a guess, made by putting other elements into another crystal's structure, with its cell estimated from like compounds, by learned potentials and a fit to DFT's volumes"}, "values": {"r²SCAN_gap_without_the_coupling_eV": 2.14, "r²SCAN_gap_with_the_coupling_eV": 1.97, "valence_top_at": "A", "conduction_bottom_at": "M", "valence_spin_splitting_meV": 0, "valence_spin_splitting_coefficient_α_eV_Å": 0, "conduction_spin_splitting_meV": 0, "conduction_spin_splitting_coefficient_α_eV_Å": 0}, "ground_state": {"method": "r²SCAN+rVV10", "program": "dft", "energy_above_hull_meV_per_atom": 0, "magnetic_order": "none"}, "notes_on_the_results": {"notes": ["Without the coupling, neither edge is a threefold level that lies clear of the other bands, so no split-off energy is given."]}, "run_times": {"this_property": ["r²SCAN single point, 2 runs (6 atoms): 10 s (243 k-points) and 11 s (60 k-points) on 4 vCPUs (Intel Xeon).", "r²SCAN single point with band energies, 2 runs (6 atoms, 60 k-points): 11 s (bands at 53 k-points) and 12 s (bands at 10 k-points) on 4 vCPUs (Intel Xeon).", "r²SCAN+SOC single point with band energies (6 atoms, 60 k-points, with a search for the band edges over many further k-points): 83 s on 16 vCPUs (Intel Xeon).", "Together these used 25 vCPU-minutes."]}}